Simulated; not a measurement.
{"formula": "Cu3VS4", "space_group": "P-43m", "property": "the electronic and static permittivities, Born charges and optical vibrations at Γ", "method": {"name": "the dielectric response, starting from the crystal as relaxed in PBE", "program": "our DFT code", "run_in": "PBE", "as_run": ["Our DFT code calculated the response to a field and the vibrations at Γ by perturbation theory in PBE, for the relaxed crystal."], "by_quantity": ["birefringence: PBE, of the electrons alone, at long wavelengths; in size", "refractive index: PBE, of the electrons alone, at long wavelengths"], "in_general": "Perturbation theory gives the electronic permittivity and, except in most magnets, the Born charges. Where it can't take the ground state's functional, another stands in. Harmonic vibrations give the ions' part. Against measurements, r²SCAN's electronic permittivity was typically 5% off (HSE06's 2%), at worst 31% high or 66% low, and the top frequency 3%. Across 120 crystals, r²SCAN's static permittivity was typically 4% off below 20, and 21% above. Our DFT code gives the electrons' response and force constants. A repeat uses VASP. Our own scripts take slopes where runs give only forces or Berry phases, impose symmetry and sum rules, find the modes, and apply Gonze and Lee's formulas.", "caveats": ["In our tests r²SCAN's ε∞ was 7% above measurement in GaAs, but 29% in Cu₂O, whose band edge has d states."]}, "notes": ["Our DFT code calculated the response to a field and the vibrations at Γ by perturbation theory in PBE, for the relaxed crystal."], "caution": "Some of these results are doubtful; see the notes after them.", "values": {"electronic_permittivity": 7.14, "static_permittivity": 7.5, "refractive_index": 2.672, "birefringence": 0, "lowest_optical_vibration_at_Γ_in_cm⁻¹": 91, "highest_vibration_at_Γ_without_the_longitudinal_shift_in_cm⁻¹": 436, "highest_vibration_at_Γ_with_the_longitudinal_shift_in_cm⁻¹": 443}, "structure": {"cell": {"a": 5.432}, "sites": [["Cu", "3c", 0, 0.5, 0.5], ["V", "1b", 0.5, 0.5, 0.5], ["S", "4e", 0.2644, 0.2644, 0.2644]], "relaxed_in": "PBE", "starting_structure": "a measured one from the Crystallography Open Database"}, "notes_on_the_results": {"notes": ["Electronic permittivity ε∞, with the ions held: 7.14. Well below the gap and above the vibrations, the mean gives a refractive index of 2.672. In PBE, whose gaps are usually too narrow, the least direct gap is only 1.33 eV, so the index and the figures that follow from it may be too large. In our tests r²SCAN's ε∞ was 7% above measurement in GaAs, but 29% in Cu₂O, whose band edge has d states.", "Born charges in e, as means over directions: Cu +0.19 (principal values −0.05, +0.31 and +0.31), V +1.38, S −0.49 (principal values −1.70, +0.12 and +0.12).", "Static permittivity, with the ions free and the cell held: 7.50. Of the 0.35 that the ions add to the mean, 0.23 comes from the vibration at 436 cm⁻¹ (kinetic energy 50% V and 47% S), 0.09 from that at 204 cm⁻¹ (40% Cu, 34% S and 26% V) and 0.03 from that at 280 cm⁻¹ (83% S and 14% Cu). The polar vibrations' mean frequency, weighted by what each adds and taken over inverse squares, is 303 cm⁻¹.", "Optical vibrations at Γ, without the longitudinal shift, in cm⁻¹: 91 (×3), 152* (×3), 204* (×3), 255 (×3), 280* (×3), 298 (×2), 383, 436* (×3). Those marked * are infrared-active. The lowest one's kinetic energy is 85% Cu and 15% S, and the highest one's 50% V and 47% S. With the field that a long polar wave brings, the highest frequency in any direction is 443 cm⁻¹."], "on_the_method": {"caveats": ["In PBE, whose gaps are usually too narrow, the least direct gap is only 1.33 eV, so the index and the figures that follow from it may be too large."]}}, "run_times": {"this_calculation": ["Our DFT code, PBE DFPT Γ-point phonons, permittivity and Born charges with their ground state (8 atoms, 128 k-points, 128-point k-mesh for the field's response in a reduced basis, 432-point k-mesh for the sum of the electric susceptibility): 3.2 min on 4 vCPUs (Intel Xeon)."]}}